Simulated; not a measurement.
{"material": "amorphous Sb₃₆Ga₂₂Te₄₂", "family": "selector and phase-change alloys", "design": {"base": "Te", "second": "Ga", "second_percent": 22, "third": "Sb", "third_percent": 36, "fourth": null, "fourth_percent": 0}, "nominal_atomic_percent": {"Ga": 22.0, "Sb": 36.0, "Te": 42.0}, "method": "One cell of this glass, which learned potentials quenched from the melt and DFT then relaxed. One cell's values scatter about the glass's. The melts were cooled under a load, which was chosen to bring six trial glasses near their measured densities. So fast a quench leaves more disorder than a real glass has, and the composition may really crystallise or unmix. VASP then calculated the cells in r²SCAN+rVV10 at one k-point, without spin. A cell counts as relaxed if no force is over 0.15 eV/Å. A learned potential proposes how the ions follow a strain or a field, and directions in which it slides are pinned. That can leave one cell's modulus a fifth too high. The moduli are Voigt's averages, an upper bound. Neighbours are counted within 0.4 Å of the sum of their covalent radii but not across four-membered rings, and their means are over the atoms. The mean bond length averages each kind of bond's median. The formation energy is from the elements' crystals and molecules, whose runs had their own cutoff and k-meshes, with no correction. The electrons' responses are plain r²SCAN's. The spectrum is of independent electrons on a finer mesh, with the empty bands raised by HSE06's shift. Tauc's line is fitted where α is 100,000 to 400,000 per cm. The index is at 1550 nm, from that spectrum alone. The index leaves out the defects' absorption, below the Tauc gap or under 0.25 eV in r²SCAN. A nearly gapless cell's index can be a fifth from the others'.", "check_against_measurements": {"summary": "Against measurements on chalcogenide films and glasses, this method's mean error, and its root-mean-square error in a change, were: density 3% low and 4% (32 cases, and 1 with no value); Young's modulus 14% low and 20% (32 cases); index 7% high and 11% (18 cases); dielectric constant κ 4% high and 24% (8 cases, and 2 with no value); Tauc gap 22% low and 29% (27 cases). Over amorphous materials of all sorts, they were 1% high and 2% for 50 bond lengths, and 1% high and 13% for 53 coordination numbers. Between like materials the Tauc gap did no better than predicting no change. There were too few cases to judge dielectric constant κ. No formation energy or thermal conductivity was compared.", "properties": {"density": {"bar": "met", "least_change_taken_as_resolved": "10%"}, "Young's modulus": {"bar": "missed, with an error in a change of 20%, against a bar of 13% and 44% for predicting no change", "least_change_taken_as_resolved": "22%"}, "refractive index": {"bar": "missed, with an error in a change of 11%, against a bar of 3.5% and 22% for predicting no change", "least_change_taken_as_resolved": "13%"}, "mean bond length": {"bar": "missed, with an error in a change of 2.7% among films, against a bar of 2% and 22% for predicting no change", "least_change_taken_as_resolved": "4%"}, "mean coordination number": {"bar": "missed, with an error in a change of 13% (15% among films), against a bar of 10% and 69% for predicting no change", "least_change_taken_as_resolved": "17%"}}, "failed": {"Tauc gap, between like materials": "an error in a change of 29%, against a bar of 9% and 24% for predicting no change"}}, "atoms_in_the_cell": {"Ga": 22, "Sb": 36, "Te": 42}, "density_g_per_cm3": 5.724, "youngs_modulus_gpa": 26.95, "mean_coordination": 3.08, "mean_bond_length_angstrom": 2.775, "formation_energy_ev_per_atom": -0.098, "bulk_modulus_gpa": 19.806, "shear_modulus_gpa": 10.583, "failures": [], "structure_from_the_learned_potential": {"cubic_cell_side_angstrom": 14.753, "positions_angstrom": {"Ga": [[4.171, 2.082, 0.502], [0.947, 1.422, 13.464], [4.039, 1.945, 7.692], [0.07, 3.352, 3.623], [4.649, 3.292, 3.575], [11.812, 3.349, 1.307], [7.021, 0.703, 13.318], [7.927, 8.828, 7.869], [14.086, 9.754, 7.505], [14.264, 6.476, 8.762], [7.199, 2.832, 9.621], [2.344, 6.403, 2.146], [7.805, 3.832, 6.456], [6.245, 8.568, 11.716], [2.227, 12.632, 7.933], [7.62, 11.762, 13.662], [4.897, 9.896, 9.158], [12.147, 12.785, 6.895], [12.537, 0.029, 14.039], [5.514, 8.828, 0.914], [9.599, 9.469, 1.281], [7.063, 12.769, 1.065]], "Sb": [[9.235, 10.708, 6.471], [13.662, 8.414, 11.869], [11.743, 6.422, 13.229], [10.154, 13.618, 14.521], [12.454, 11.6, 1.805], [10.392, 8.455, 4.824], [13.031, 10.876, 13.779], [8.781, 13.613, 7.903], [2.403, 7.839, 12.681], [11.728, 1.75, 5.868], [11.099, 4.825, 10.864], [5.64, 12.334, 6.248], [2.781, 13.918, 4.257], [0.527, 11.995, 2.254], [14.566, 6.807, 5.234], [7.871, 7.191, 4.252], [11.55, 0.854, 10.171], [10.086, 2.809, 12.643], [5.603, 14.134, 4.005], [13.746, 0.888, 3.974], [13.434, 3.139, 10.519], [10.827, 5.963, 6.238], [9.91, 8.129, 11.846], [9.875, 10.369, 13.595], [1.804, 10.273, 0.302], [4.403, 9.959, 2.991], [0.93, 12.126, 13.077], [3.747, 2.187, 11.209], [4.458, 12.533, 1.802], [1.322, 10.225, 11.011], [1.445, 4.473, 5.671], [6.765, 10.254, 4.635], [11.964, 8.742, 2.287], [14.34, 8.374, 14.703], [9.113, 6.56, 8.541], [9.132, 4.564, 4.313]], "Te": [[13.176, 2.611, 13.731], [2.921, 11.274, 5.814], [2.479, 3.588, 13.839], [2.045, 0.384, 6.945], [5.628, 0.674, 9.41], [6.162, 3.448, 1.48], [7.188, 3.149, 12.275], [8.534, 13.743, 12.014], [10.709, 11.645, 8.849], [3.747, 5.65, 4.259], [13.641, 4.095, 7.746], [0.46, 6.016, 11.217], [12.747, 5.163, 2.96], [14.655, 11.853, 9.014], [3.785, 12.112, 9.994], [13.421, 11.095, 5.372], [1.316, 7.964, 7.422], [3.105, 3.953, 9.018], [2.686, 1.752, 2.731], [1.414, 0.6, 11.019], [5.781, 2.19, 5.707], [12.256, 8.222, 8.639], [9.33, 2.437, 8.175], [11.342, 1.095, 2.519], [9.769, 4.507, 0.163], [12.927, 13.648, 11.689], [4.196, 7.546, 10.427], [5.419, 8.589, 6.934], [5.322, 10.328, 13.43], [7.674, 6.671, 12.63], [10.179, 14.045, 5.47], [0.545, 4.675, 1.214], [6.559, 5.191, 8.412], [7.422, 10.274, 10.082], [4.542, 0.021, 13.664], [0.123, 14.519, 0.741], [7.81, 7.478, 1.392], [13.211, 0.301, 7.892], [8.709, 11.566, 2.773], [8.172, 0.579, 0.984], [4.086, 6.692, 0.14], [1.119, 8.405, 3.335]]}}, "structure_relaxed_by_dft": {"cubic_cell_side_angstrom": 14.845, "positions_angstrom": {"Ga": [[4.155, 2.074, 0.387], [0.858, 1.535, 13.467], [3.973, 1.788, 7.783], [14.689, 3.71, 3.569], [4.61, 3.235, 3.566], [11.821, 3.438, 1.395], [7.062, 0.704, 13.375], [7.967, 8.798, 7.978], [14.106, 9.836, 7.609], [14.296, 6.564, 8.85], [7.072, 2.747, 9.596], [2.491, 6.385, 2.176], [7.54, 3.823, 6.446], [6.291, 8.636, 11.781], [2.137, 12.649, 7.897], [7.749, 11.803, 13.779], [4.947, 9.883, 9.19], [12.309, 12.864, 7.039], [12.56, 0.158, 13.952], [5.688, 8.847, 0.931], [9.773, 9.572, 1.351], [7.236, 12.895, 1.092]], "Sb": [[9.329, 10.58, 6.526], [13.845, 8.361, 12.052], [11.83, 6.511, 13.315], [10.258, 13.829, 14.69], [12.607, 11.765, 1.655], [10.336, 8.424, 4.849], [13.319, 11.02, 13.734], [9.292, 14.139, 8.423], [2.446, 7.834, 12.883], [11.929, 1.819, 5.921], [11.202, 4.915, 10.94], [5.643, 12.394, 6.317], [3.008, 13.993, 4.093], [0.527, 12.259, 2.263], [14.713, 6.918, 5.278], [7.787, 7.207, 4.18], [11.45, 0.816, 10.054], [10.084, 2.856, 12.63], [5.829, 14.142, 4.025], [13.888, 1.091, 3.93], [13.532, 3.289, 10.499], [10.617, 5.956, 6.361], [10.01, 8.275, 11.967], [10.046, 10.494, 13.737], [1.86, 10.374, 0.445], [4.505, 9.976, 2.981], [1.147, 12.225, 13.237], [3.715, 2.036, 11.293], [4.584, 12.561, 1.789], [1.561, 10.266, 11.2], [1.402, 4.513, 5.674], [6.815, 10.297, 4.744], [12.222, 8.902, 2.318], [14.469, 8.427, 0.068], [8.895, 6.422, 8.701], [8.982, 4.589, 4.389]], "Te": [[13.269, 2.757, 13.89], [2.988, 11.316, 5.823], [2.589, 3.548, 13.581], [1.992, 0.289, 6.857], [5.738, 0.49, 9.244], [6.115, 3.445, 1.456], [7.197, 3.136, 12.257], [8.639, 13.826, 12.151], [10.85, 11.728, 8.927], [3.792, 5.604, 4.352], [13.659, 4.218, 7.762], [0.391, 5.896, 11.258], [12.437, 5.17, 3.233], [14.76, 11.874, 9.154], [3.73, 12.091, 9.984], [13.476, 11.181, 5.443], [1.284, 8.083, 7.519], [3.012, 3.807, 9.096], [2.67, 1.715, 2.617], [1.322, 0.494, 11.126], [5.655, 2.06, 5.71], [12.275, 8.244, 8.621], [9.266, 2.597, 8.165], [11.41, 1.141, 2.57], [9.796, 4.475, 0.074], [12.871, 13.715, 11.673], [4.186, 7.603, 10.546], [5.464, 8.601, 6.952], [5.463, 10.404, 13.563], [7.765, 6.727, 12.633], [10.344, 14.21, 5.717], [0.772, 4.69, 1.266], [6.309, 5.126, 8.452], [7.432, 10.348, 10.126], [4.61, 14.779, 13.762], [0.011, 14.72, 0.665], [7.999, 7.532, 1.339], [13.367, 0.333, 7.995], [8.811, 11.653, 2.858], [8.195, 0.693, 0.963], [4.24, 6.739, 0.184], [1.288, 8.427, 3.391]]}}, "run_times": ["melt and quench on a learned NEP in LAMMPS, and an anneal on PET-MAD-S 1.6, 6 runs (100 atoms): 1,023 to 1,091 s each on 4 vCPUs (AMD EPYC).", "r²SCAN+rVV10 relaxation in VASP, 6 runs (100 atoms): 489 to 2,038 s each on 16 vCPUs (AMD EPYC, Intel Xeon).", "r²SCAN response to a field in VASP, 4 runs (100 atoms): 3,253 to 4,536 s each on 16 vCPUs (AMD EPYC, Intel Xeon).", "r²SCAN+rVV10 force constants in VASP, 4 runs (100 atoms): 647 to 1,102 s each on 16 vCPUs (AMD EPYC).", "r²SCAN+rVV10 elastic constants in VASP, 6 runs (100 atoms): 855 to 1,816 s each on 16 vCPUs (AMD EPYC, Intel Xeon).", "HSE06 levels in VASP, 4 runs (100 atoms): 160 to 214 s each on 16 vCPUs (AMD EPYC, Intel Xeon).", "r²SCAN optical spectrum in VASP, 4 runs (100 atoms): 443 to 788 s each on 16 vCPUs (AMD EPYC, Intel Xeon)."]}